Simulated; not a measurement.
{"material": "amorphous Ta₅₀N₃₀Si₂₀", "nominal_atomic_percent": {"N": 30, "Si": 20, "Ta": 50}, "how_its_cells_were_made": "The learned potential PET-MAD-S 1.6 cooled 6 melts of about 100 atoms (starting temperature 3900 to 4300 K) at 86 to 94 K/ps, with its pressure corrected to DFT's, to 45% of their starting temperature, and then to 300 K in a few ps. VASP, in r²SCAN at one k-point, without spin, then relaxed each glass's atoms and volume at 0 K. Springs keep nitrogen atoms from pairing while a cell is hot, so a real melt might lose that nitrogen as gas. So fast a quench leaves more disorder than a real glass has, and the composition may really crystallise or unmix. A quench can leave far fewer Si–N bonds than a sputtered film has.", "cell": "Number 4 of 4. One cell's values scatter about the glass's.", "atoms_in_the_cell": {"N": 30, "Si": 20, "Ta": 50}, "structure": {"method": "A learned potential's quench, relaxed in r²SCAN by VASP.", "cubic_cell_side_angstrom": 11.152, "positions_angstrom": {"N": [[0.98, 0.65, 0.76], [8.43, 8.6, 5.93], [5.88, 9.84, 6.48], [9.66, 10.89, 4.92], [1.7, 8.83, 6.2], [11.09, 6.9, 6.77], [6.66, 4.68, 1.66], [5.12, 7.16, 5.72], [7.17, 6.45, 4.35], [4.78, 6.21, 2.9], [7.98, 10.41, 8.13], [9.82, 1.12, 2.42], [10.9, 2.83, 0.33], [3.63, 6.4, 0.42], [8.02, 6.27, 7.97], [9.42, 1.36, 9.62], [1.24, 3.73, 9.67], [6.97, 8.38, 9.79], [10.25, 8.81, 8.31], [0.41, 6.66, 9.52], [10.04, 10.24, 10.62], [2.08, 7.01, 3.84], [8.83, 3.61, 3.31], [10.78, 8.39, 4.05], [3.27, 0.79, 7.93], [6.37, 4.69, 6.39], [5.12, 3.0, 4.47], [0.81, 0.8, 8.88], [3.33, 4.99, 5.57], [7.29, 1.24, 4.31]], "Si": [[3.41, 6.79, 8.24], [3.81, 3.0, 3.18], [5.47, 2.42, 8.39], [9.16, 2.83, 6.78], [1.17, 2.41, 4.29], [8.9, 4.2, 10.36], [4.27, 2.97, 10.38], [9.1, 7.44, 1.29], [3.42, 9.18, 9.05], [7.83, 9.23, 2.67], [6.56, 0.42, 10.93], [5.52, 5.1, 9.74], [10.67, 5.26, 4.45], [1.79, 3.93, 6.26], [3.46, 9.53, 0.35], [4.17, 9.62, 3.94], [1.18, 8.99, 1.4], [2.59, 0.44, 4.71], [1.83, 4.78, 1.4], [0.21, 1.81, 6.49]], "Ta": [[10.46, 8.25, 10.45], [3.43, 7.6, 2.26], [11.15, 5.04, 10.9], [10.21, 10.86, 8.46], [7.47, 4.25, 8.18], [5.27, 5.27, 4.64], [8.31, 8.3, 8.1], [3.88, 8.7, 6.45], [1.77, 6.58, 5.93], [4.12, 0.43, 9.83], [9.36, 1.81, 4.34], [10.08, 5.87, 8.26], [7.99, 9.43, 0.09], [1.1, 8.23, 8.13], [7.63, 0.65, 2.18], [10.91, 3.34, 2.33], [8.72, 4.93, 1.7], [2.87, 4.96, 9.97], [7.79, 6.51, 10.29], [5.5, 9.8, 1.78], [1.87, 2.38, 0.17], [4.61, 4.77, 1.28], [0.32, 6.83, 2.44], [8.0, 10.81, 6.08], [6.56, 2.5, 5.93], [4.68, 0.32, 6.61], [1.4, 10.5, 10.3], [2.24, 2.46, 8.33], [2.09, 7.43, 10.67], [9.03, 7.27, 3.84], [6.62, 6.94, 2.1], [6.76, 3.18, 11.13], [4.18, 4.41, 7.4], [4.76, 1.55, 1.3], [5.16, 7.67, 10.72], [2.04, 4.86, 3.83], [5.95, 9.71, 8.6], [1.59, 9.06, 4.13], [6.76, 3.18, 3.03], [6.53, 8.41, 4.96], [5.93, 6.58, 7.5], [1.71, 10.9, 7.14], [8.2, 4.71, 5.08], [10.07, 0.9, 0.41], [10.48, 8.99, 6.11], [2.52, 11.13, 2.07], [10.58, 2.9, 8.96], [7.71, 1.23, 8.62], [5.2, 0.86, 3.89], [10.09, 10.23, 3.19]]}}, "density": {"method": "The volume that VASP's r²SCAN gave after the learned potential's quench.", "known_error": "Against 31 measured amorphous metals it was 3% high on average, and its root-mean-square error in a change was 9%.", "g_per_cm3": 12.0}, "resistivity": {"method": "Calculated by the Kubo–Greenwood formula, in r²SCAN without spin, by our plane-wave PAW DFT code, at 500 eV on a shifted 3×3×3 mesh. The formula's delta function is broadened to a half-width of 0.1 eV at 1/e of its height. The conductivity is averaged over the axes. The structure is VASP's relaxed one, with no thermal motion, so the temperature enters only by the Fermi function. Spin–orbit coupling, localisation beyond the cell, and a real sample's impurities, voids and surfaces are left out.", "known_error": "It narrowly missed our bar on 93 measured amorphous metals with under 40% of Mn, Fe and Co. It was about 10% low on average, and the root-mean-square error of the logarithm was 26% (32% among films), against 53% for one constant. By a split made afterwards, the 71 that are based on transition metals give 21% against 28%, with 83% of clearly different pairs in the right order, where our bar is 85%. All ten that measure over 300 µΩ cm came out at 0.4 to 0.7 of that. Only one of the 93 held nitrogen, and none was a boride or phosphide of an early transition metal.", "at_300_k_microohm_cm": 235.0, "at_other_broadenings_microohm_cm": {"0.05 eV": 252.0, "0.2 eV": 230.0, "0.4 eV": 226.0}, "notes_on_the_results": {"cautions": ["The ten checked alloys that were calculated at over 200 µΩ cm came out at 0.5 to 1.4 of their measured values, and mostly too low."]}}, "density_of_states": {"method": "Our sums over the same levels, in r²SCAN without spin, by our plane-wave PAW DFT code, each broadened by exp(−x²/s²) with s = 0.15 eV, and counting both spins.", "known_error": "It wasn't checked against measurements. A measured Sommerfeld coefficient is larger than the bare one, by the electrons' coupling to vibrations and spins.", "at_the_fermi_level_per_ev_and_atom": 0.38}, "run_times": ["r²SCAN ground state and Kubo–Greenwood sums in our DFT code (100 atoms): 179 s on 16 vCPUs (AMD EPYC)."]}